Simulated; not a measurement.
{"material": "amorphous SiO₂/largely crystalline HfO₂ with an oxide layer of 75% C and 25% Ag", "family": "dipole layers between amorphous silica and largely crystalline hafnia", "design": {"dopant": "C", "codopant": "Ag", "share": 25}, "added_cations_1e14_per_cm2": {"Ag": 1.81, "C": 5.44}, "method": "Learned potentials made this structure. NEP89 quenched the two films, and PET-MAD relaxed them, and then, with every mass set to 25 u, melted the middle of the stack at 5000 K, held it at 3200 K for 4.5 ps, cooled it to 1400 K in 9 ps and then to 100 K, and relaxed it. r²SCAN at 500 eV (PAW, Γ point, dipole correction) then relaxed it for up to 12 steps, towards 0.12 eV/Å. Atoms tagged 0 stayed where the potentials put them, and those tagged 2 moved as one body. The undoped stacks' and crystalline oxides' values were calculated beforehand in the DFT code, with the same PAW files. A threshold shift is the vacuum step of a blank, which is the same stack with a layer of HfO₂, less this stack's. In trials with C alone, no chain of bonds joined the silica to the hafnia in 12 of 16 cells. The shift of such a cell is that of two separate faces with the oxide between them, and not of a bonded gate stack. About half of the carbon was free CO₂.", "check_against_measurements": "This method missed its check: for six elements, differences between mean shifts were 0.32 V off, where 0.25 was allowed and predicting no change gives 0.44. That supports a large change's direction, and not its size. The other quantities are unchecked. No measured shift was compared for Ag. No measured shift was compared for C.", "limits": "There is no silicon channel, gate metal or fixed charge, and the layer was put at the interface by hand. The potentials have no explicit long-range electrostatics. PET-MAD's energies favour large dipoles more than r²SCAN's do, so it probably exaggerates differences between layers. The slab's free faces can set its gap. The melt's height is fixed by an assumed volume for each oxide, which the added thickness mostly repeats.", "note": "This is one small glass. Its step scatters from glass to glass by 0.6 to 1.2 V, depending on the layer, so only the mean of many is a prediction. A state's shares are as the DFT code divides it among the atoms, and another division would give other shares.", "zero_of_the_shifts": "The blank only adds HfO₂ to HfO₂, which should shift nothing, yet its vacuum step lies 0.26 ± 0.05 V from that of the stack with no layer, for an unknown cause. So the zero of these shifts is unsure by about that much, and those from the blank were mostly more negative than the measured ones.", "threshold_shift_of_all_cells_V": {"mean": -0.97, "standard_error": 0.121, "cells": 117, "mean_from_the_stack_with_no_layer": -0.696}, "r2SCAN": {"vacuum_step_hafnia_less_silica_eV": 1.35, "slab_gap_eV": 2.479, "highest_filled_state_shares": {"O": 0.47, "Si": 0.0, "Hf": 0.03, "C": 0.0, "Ag": 0.49}, "lowest_empty_state_shares": {"O": 0.62, "Si": 0.22, "Hf": 0.0, "C": 0.01, "Ag": 0.15}, "threshold_shift_V": -3.205, "largest_force_left_eV_per_angstrom": 1.361, "dopants": {"Ag": {"effective_coordination_number": 3.07, "oxygen_bond_angstrom": 2.314, "share_of_its_oxygens_on_Si": 0.14, "share_of_its_oxygens_on_Hf": 0.71}, "C": {"effective_coordination_number": 2.48, "oxygen_bond_angstrom": 1.222, "share_of_its_oxygens_on_Si": 0.0, "share_of_its_oxygens_on_Hf": 0.53}}, "Si_O_Si_bridges": 48, "oxygens_on_one_Si": 0, "O_O_bonds": 0}, "structure_from_the_learned_potentials": {"cell_angstrom": [10.5, 10.5, 30.0], "elements": "O O O O O O O O O O Si O O Si O Si O Si Si Si O O Si O Si Si O O O O O O O O O Si Si Si Si O O O O Si Si Si Si O O O O O O Si O Si Si Si O Si Si O O O Si O O O O O O O Hf O O Hf O O O Hf Hf O Hf O Hf Hf Hf Hf O Hf O O Hf O O O Hf Hf Hf O O O O O O O O O O O O Hf Hf O Hf Hf O O O Hf O O Hf O O O O O Hf O O O O O O Hf O O Hf O O O O Hf O C C C O O O O O C O C O O O O C O Ag O Ag", "tags": "000000101001100110010111001110000001011111110011010100101011101010111111111211222211112211212122112222211112221211221211111121212122122122112222111111111111111111111", "positions_angstrom": [[5.554, 1.892, 6.272], [6.562, 4.452, 5.764], [10.26, 9.547, 7.71], [0.335, 1.472, 8.828], [4.855, 10.169, 7.637], [3.696, 0.195, 5.296], [9.611, 4.507, 11.772], [0.95, 10.071, 5.383], [1.447, 8.617, 12.261], [6.982, 8.707, 7.738], [5.445, 3.518, 6.566], [3.191, 7.447, 13.54], [4.706, 1.004, 11.512], [2.313, 3.588, 6.2], [0.058, 5.784, 7.975], [3.651, 6.913, 9.606], [2.29, 5.724, 12.042], [0.138, 5.9, 6.361], [1.889, 1.726, 8.432], [4.423, 7.688, 12.478], [4.656, 7.613, 8.542], [2.106, 6.992, 9.102], [1.744, 7.098, 12.75], [7.973, 3.748, 9.728], [2.177, 0.62, 5.756], [10.296, 10.442, 9.038], [7.056, 4.289, 12.129], [2.098, 0.68, 11.979], [8.632, 2.099, 11.657], [8.821, 9.131, 5.679], [3.919, 3.954, 6.109], [5.776, 3.847, 8.156], [0.394, 7.495, 6.011], [2.238, 0.575, 7.365], [6.264, 9.827, 5.496], [5.698, 10.198, 11.477], [7.304, 8.705, 6.124], [3.211, 1.611, 11.203], [0.824, 6.004, 9.353], [0.203, 6.61, 13.079], [8.867, 0.094, 9.817], [6.454, 5.802, 10.12], [3.799, 7.762, 10.984], [2.678, 4.628, 10.911], [7.601, 5.665, 6.206], [6.919, 4.729, 8.96], [8.671, 0.515, 11.384], [5.083, 9.189, 12.652], [7.612, 5.646, 7.829], [3.857, 5.331, 10.011], [9.173, 5.46, 5.76], [9.99, 10.451, 12.176], [2.057, 3.175, 7.748], [10.387, 9.056, 6.167], [0.872, 9.775, 10.053], [5.102, 0.3, 6.152], [6.778, 5.851, 11.721], [5.566, 8.991, 8.502], [1.365, 4.576, 9.953], [0.978, 10.013, 11.646], [8.326, 3.62, 11.32], [7.103, 7.134, 5.669], [5.576, 6.551, 12.549], [1.957, 2.213, 5.334], [9.707, 6.131, 11.872], [1.336, 4.87, 5.85], [5.753, 9.512, 10.024], [8.171, 6.672, 12.01], [3.1, 3.203, 11.563], [10.335, 6.671, 10.461], [2.938, 1.531, 9.629], [7.229, 10.484, 11.917], [3.193, 5.447, 20.609], [10.46, 2.296, 15.322], [5.04, 9.866, 20.246], [1.341, 7.205, 23.172], [6.582, 7.092, 19.157], [8.033, 3.814, 17.317], [8.34, 5.84, 24.647], [10.091, 4.54, 24.276], [4.843, 1.956, 23.175], [4.843, 5.837, 24.644], [9.98, 5.672, 20.589], [8.405, 1.708, 21.052], [8.452, 2.953, 19.29], [3.219, 0.261, 20.555], [6.589, 9.789, 24.274], [6.594, 4.544, 24.274], [1.431, 2.391, 17.107], [6.875, 0.198, 20.43], [6.589, 8.316, 22.882], [4.823, 2.899, 17.084], [1.34, 1.954, 23.176], [1.292, 9.708, 20.561], [1.34, 8.645, 24.697], [8.339, 0.587, 24.651], [4.85, 2.857, 19.268], [10.114, 0.36, 20.631], [10.089, 9.791, 24.275], [3.092, 3.066, 22.89], [10.091, 3.066, 22.888], [8.338, 8.646, 24.694], [4.844, 3.397, 24.701], [3.079, 9.281, 18.826], [8.384, 6.853, 21.114], [1.235, 6.993, 21.036], [8.967, 7.883, 17.121], [4.837, 0.587, 24.646], [10.091, 8.316, 22.884], [3.091, 8.318, 22.884], [4.981, 4.384, 20.637], [8.34, 7.204, 23.169], [1.621, 8.072, 19.341], [0.437, 8.725, 17.69], [4.84, 7.205, 23.17], [3.092, 4.54, 24.277], [1.46, 1.727, 20.971], [1.342, 5.836, 24.645], [4.763, 6.828, 21.121], [6.927, 7.911, 17.539], [8.211, 4.421, 20.599], [3.586, 1.251, 18.848], [4.772, 9.986, 18.036], [4.682, 1.779, 21.061], [8.342, 3.397, 24.701], [8.585, 9.696, 20.353], [10.088, 5.788, 22.689], [6.771, 9.736, 18.373], [8.341, 1.954, 23.176], [10.165, 7.05, 18.848], [1.34, 3.394, 24.704], [3.083, 0.539, 22.69], [4.825, 0.748, 16.441], [3.091, 5.789, 22.69], [10.086, 0.538, 22.691], [1.247, 3.086, 19.472], [4.84, 8.645, 24.698], [6.588, 0.539, 22.69], [6.536, 5.792, 20.62], [6.686, 1.804, 19.156], [1.338, 0.586, 24.649], [6.592, 5.789, 22.687], [6.594, 3.067, 22.887], [3.089, 9.792, 24.275], [10.08, 1.677, 19.072], [2.39, 5.581, 15.633], [0.686, 2.336, 16.21], [9.985, 7.893, 17.858], [8.916, 8.666, 14.285], [6.933, 5.71, 16.798], [1.302, 5.979, 15.639], [1.294, 4.477, 20.902], [2.798, 6.53, 18.972], [8.558, 9.652, 14.776], [6.383, 4.493, 18.604], [4.511, 2.029, 16.213], [8.17, 0.123, 15.278], [3.479, 5.182, 15.619], [10.15, 4.239, 19.028], [3.944, 2.278, 15.121], [7.129, 4.681, 17.511], [3.04, 3.872, 19.104], [4.513, 6.09, 17.663], [5.125, 8.379, 16.861], [4.099, 0.242, 14.173]]}, "structure_after_r2SCAN": {"cell_angstrom": [10.5, 10.5, 30.0], "elements": "O O O O O O O O O O Si O O Si O Si O Si Si Si O O Si O Si Si O O O O O O O O O Si Si Si Si O O O O Si Si Si Si O O O O O O Si O Si Si Si O Si Si O O O Si O O O O O O O Hf O O Hf O O O Hf Hf O Hf O Hf Hf Hf Hf O Hf O O Hf O O O Hf Hf Hf O O O O O O O O O O O O Hf Hf O Hf Hf O O O Hf O O Hf O O O O O Hf O O O O O O Hf O O Hf O O O O Hf O C C C O O O O O C O C O O O O C O Ag O Ag", "tags": "000000101001100110010111001110000001011111110011010100101011101010111111111211222211112211212122112222211112221211221211111121212122122122112222111111111111111111111", "positions_angstrom": [[5.554, 1.892, 6.272], [6.562, 4.452, 5.764], [10.26, 9.547, 7.71], [0.335, 1.472, 8.828], [4.855, 10.169, 7.637], [3.696, 0.195, 5.296], [9.638, 4.477, 11.767], [0.95, 10.071, 5.383], [1.46, 8.568, 12.249], [6.982, 8.707, 7.738], [5.445, 3.518, 6.566], [3.221, 7.406, 13.536], [4.684, 0.971, 11.498], [2.313, 3.588, 6.2], [0.058, 5.784, 7.975], [3.66, 6.89, 9.605], [2.296, 5.706, 12.018], [0.138, 5.9, 6.361], [1.889, 1.726, 8.432], [4.443, 7.643, 12.473], [4.656, 7.613, 8.542], [2.119, 6.966, 9.088], [1.769, 7.059, 12.777], [7.982, 3.744, 9.712], [2.177, 0.62, 5.756], [10.296, 10.442, 9.038], [7.081, 4.255, 12.11], [2.067, 0.655, 11.954], [8.671, 2.073, 11.62], [8.821, 9.131, 5.679], [3.919, 3.954, 6.109], [5.776, 3.847, 8.156], [0.394, 7.495, 6.011], [2.238, 0.575, 7.365], [6.264, 9.827, 5.496], [5.689, 10.185, 11.478], [7.304, 8.705, 6.124], [3.192, 1.579, 11.212], [0.835, 5.985, 9.359], [0.23, 6.573, 13.116], [8.864, 0.084, 9.805], [6.468, 5.792, 10.126], [3.819, 7.726, 10.982], [2.687, 4.6, 10.905], [7.601, 5.665, 6.206], [6.919, 4.729, 8.96], [8.672, 0.486, 11.38], [5.113, 9.138, 12.63], [7.612, 5.646, 7.829], [3.865, 5.304, 9.997], [9.173, 5.46, 5.76], [9.967, 10.37, 12.164], [2.057, 3.175, 7.748], [10.387, 9.056, 6.167], [0.864, 9.753, 10.045], [5.102, 0.3, 6.152], [6.81, 5.82, 11.732], [5.566, 8.991, 8.502], [1.38, 4.551, 9.936], [0.971, 9.966, 11.647], [8.352, 3.596, 11.306], [7.103, 7.134, 5.669], [5.596, 6.516, 12.536], [1.957, 2.213, 5.334], [9.739, 6.096, 11.903], [1.336, 4.87, 5.85], [5.757, 9.508, 10.018], [8.202, 6.636, 12.024], [3.099, 3.176, 11.566], [10.365, 6.638, 10.487], [2.931, 1.53, 9.627], [7.217, 10.489, 11.904], [3.447, 4.859, 20.897], [11.094, 1.769, 15.359], [5.306, 9.292, 20.471], [1.598, 6.601, 23.445], [6.9, 6.562, 19.416], [8.174, 3.34, 17.66], [8.598, 5.236, 24.92], [10.349, 3.936, 24.549], [5.101, 1.352, 23.448], [5.101, 5.233, 24.917], [10.217, 5.098, 20.861], [8.673, 1.14, 21.307], [8.728, 2.371, 19.542], [3.452, -0.342, 20.818], [6.847, 9.185, 24.547], [6.851, 3.94, 24.548], [1.702, 2.279, 17.342], [7.126, -0.346, 20.713], [6.847, 7.712, 23.155], [4.95, 2.369, 17.36], [1.598, 1.35, 23.449], [1.518, 9.11, 20.746], [1.597, 8.041, 24.97], [8.596, -0.017, 24.924], [5.096, 2.297, 19.594], [10.369, -0.228, 20.897], [10.346, 9.187, 24.548], [3.349, 2.462, 23.163], [10.349, 2.462, 23.161], [8.595, 8.042, 24.967], [5.102, 2.792, 24.974], [3.354, 8.665, 19.09], [8.631, 6.255, 21.39], [1.495, 6.404, 21.278], [9.252, 7.262, 17.305], [5.095, -0.017, 24.92], [10.349, 7.712, 23.158], [3.348, 7.714, 23.158], [5.23, 3.794, 20.979], [8.598, 6.6, 23.442], [1.875, 7.452, 19.56], [0.846, 7.858, 17.729], [5.098, 6.601, 23.443], [3.35, 3.936, 24.55], [1.718, 1.119, 21.25], [1.599, 5.232, 24.918], [5.007, 6.26, 21.363], [7.221, 7.376, 17.801], [8.413, 3.847, 20.799], [3.83, 0.663, 19.119], [5.021, 9.438, 18.302], [4.942, 1.166, 21.331], [8.599, 2.793, 24.974], [8.818, 9.137, 20.614], [10.346, 5.184, 22.962], [7.039, 9.224, 18.567], [8.599, 1.35, 23.449], [10.356, 6.5, 19.126], [1.598, 2.79, 24.977], [3.341, -0.066, 22.963], [4.977, 0.223, 16.675], [3.348, 5.185, 22.963], [10.344, -0.066, 22.964], [1.502, 2.517, 19.784], [5.098, 8.041, 24.971], [6.846, -0.065, 22.963], [6.769, 5.243, 20.882], [6.932, 1.262, 19.418], [1.595, -0.018, 24.922], [6.85, 5.185, 22.96], [6.851, 2.463, 23.16], [3.347, 9.188, 24.548], [10.363, 1.097, 19.324], [3.593, 4.582, 14.971], [1.161, 2.015, 16.331], [10.288, 7.202, 18.022], [8.08, 8.862, 14.799], [7.048, 5.187, 17.038], [2.427, 4.601, 14.993], [1.529, 3.882, 21.206], [3.05, 5.91, 19.22], [7.882, 9.985, 15.036], [6.428, 4.011, 18.838], [4.646, 1.501, 16.506], [7.668, 0.592, 15.268], [4.745, 4.587, 14.922], [10.402, 3.67, 19.307], [4.036, 1.779, 15.42], [7.229, 4.18, 17.798], [3.297, 3.285, 19.443], [4.63, 5.695, 17.759], [5.402, 7.838, 17.096], [4.278, -0.134, 14.399]]}, "run_times": ["melt and quench of 2 cells with the learned potential PET-MAD, 64 runs (165 atoms): 2,186 to 5,695 s each on 4 vCPUs (AMD EPYC, Intel Xeon).", "r²SCAN relaxation, 126 runs (165 atoms): 220 to 1,682 s each on 16 vCPUs (AMD EPYC, Intel Xeon).", "HSE06 single point, 4 runs (165 atoms): 579 to 944 s each on 16 vCPUs (AMD EPYC, Intel Xeon)."]}